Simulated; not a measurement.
{"formula": "LaCr6S8", "space_group": "R-3", "property": "Bader charges", "method": {"name": "r²SCAN, with Bader's analysis of the density", "program": "our DFT code", "known_error": "In our tests on over 100 crystals, our DFT code's and VASP's mean charges of an element differed by 0.01 e in the median, and by about 0.3 e at most, in perchlorates, where our DFT code's match a calculation with all the electrons."}, "notes": ["Sites are numbered by element in the order of the structure's list, and are given only where an element's atoms differ by 0.05 e or more.", "A range is over the atoms of one site, which the magnetic order or its distortion makes unlike.", "A Bader charge is not an oxidation state: in a salt it's usually smaller, and in an alloy it also counts how the atoms share the space.", "Our own script averages the atoms' charges, and gives any maximum of the density on a bond between two like atoms of a non-metal or metalloid to those atoms.", "Electrons between the atoms, as in an electride, count as an atom's unless the density has a maximum there.", "The remaining notes are on the crystal's structure and ground state.", "r²SCAN can give a metal moments that are too large, or that the real one lacks, and can choose the wrong order.", "r²SCAN's large moments on Cr made several metals' volumes over 5% too large in our tests.", "r²SCAN puts the magnetic metals Cr, Fe and Co too low in energy beside many of their compounds, so this crystal's energy above the hull may be too high."], "caution": "The crystal's structure or ground state is in some doubt; see the notes after the results.", "values": {"mean_charges_e": {"La": 2.0, "Cr": 1.15, "S": -1.11}, "charges_of_unlike_sites_e": {"Cr": {"from": 1.11, "to": 1.17}, "S1": -1.05, "S2": -1.13}, "mean_basin_volumes_Å3": {"La": 21.9, "Cr": 10.7, "S": 24.0}}, "structure": {"cell": {"a": 9.191, "c": 11.4}, "sites": [["La", "3a", 0, 0, 0], ["Cr", "18f", 0.0218, 0.194, 0.3937], ["S", "6c", 0, 0, 0.2516], ["S", "18f", 0.0151, 0.3902, 0.2504]], "relaxed_in": "r²SCAN", "starting_structure": "a guess, made by putting other elements into another crystal's structure, and relaxing or resizing it with learned potentials"}, "ground_state": {"method": "r²SCAN", "program": "our DFT code", "energy_above_hull_meV_per_atom": 37, "magnetic_order": "antiferromagnetic"}, "notes_on_the_results": {"notes": ["The remaining notes are on the crystal's structure and ground state.", "A non-collinear magnetic order, of which none was calculated, is likely to be lower.", "In its magnetic order, a distortion strains the crystal by up to 1.2% and shifts atoms by up to 0.08 Å, which is averaged out in the structure that is given.", "The ground state's bands, in r²SCAN, touch or overlap only slightly, and that functional can close a real gap."]}, "run_times": {"this_property": ["Our DFT code, r²SCAN single point with Bader charges (30 atoms, 210 k-points, spin-polarised): 2.6 min on 16 vCPUs (AMD EPYC)."]}}